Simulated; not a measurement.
{"step": "Rh(Me-amd)(CO)2* + H* → Rh(CO)2* + HMe-amd*", "abbreviations": {"HMe-amd": "N,N'-dimethylacetamidine, C4H10N2", "Me-amd": "N,N'-dimethylacetamidinate, C4H9N2"}, "face": "MnP-type RhSi(011)", "about": "Part of a network of reactions for the thermal atomic layer deposition of RhSi on itself. The slab was cut from the crystal at rev-vdW-DF2's lattice (a = 5.570, b = 3.107, c = 6.393 Å), and is 7.0 Å thick, with its lowest 50% of atoms held and Si outermost. In rev-vdW-DF2 it had the lowest surface energy of 38 endings of 9 low-index faces that aren't polar, each in its smallest cell, at chemical potentials midway between those of the film's equilibria with its two neighbouring solids. In rev-vdW-DF2's tests of this slab with Cl, CO and an adatom, a finer k-mesh than the energies' moved an energy of adsorption by up to 0.02 eV (1.2%), and more held layers by 0.05 eV (3.8%), where the percentages are of those energies' mean size. The film is taken to be this form of the crystal, though it may grow in another, or be amorphous.", "method": "Plane-wave PAW DFT in our DFT code. rev-vdW-DF2 made the structures and vibrations, from starts that learned potentials proposed, and r²SCAN+rVV10, optB88-vdW and RPBE are single points on those structures. optB88-vdW is close kin to rev-vdW-DF2, so their agreement shows little, and RPBE has no dispersion, so it binds large fragments too weakly. A star marks what is adsorbed. Each fragment is alone in its cell on a clean face, where a film that grows is crowded and rough. Energies are electronic, with no zero-point energy unless they say so. The slab is Rh48Si48, with its lowest 48 atoms held, in a cell of 1.58 nm² by 25 Å, with a dipole correction. Its k-mesh is 2×2 shifted for structures and 2×2 shifted for energies, which are extrapolated from a Gaussian smearing of 0.2 eV. Each energy had a search for lower electronic states. rev-vdW-DF2's also tested for a magnet, and the other methods have spin only where it found one. Wavenumbers are with the slab held still, so by the reduced mass the stretch of a bond to one of its atoms is too low, by up to about half where that atom is much the lighter. Reactants and products are each at their lowest found, and apart, from runs that aren't among those timed here. For a metal complex that any cycle doses, a whole silane, H2, O2, O3 and N2O, that is only among the forms in which it lands from the gas. Atoms count as bonded within 1.22 times the sum of their covalent radii plus 0.1 Å, and hollows of different stacking aren't told apart.", "search": "The learned potential PET-MAD began 32 scans, and refined the lowest, which it also tried at 24 other places. Another learned potential climbed from 32 copies of the lowest tops. DFT tried 1 of the lowest paths, and a lower one may exist. Moves between sites and conformers are taken to be faster than the step. One calculator jumped between all these structures, which is the likely cause of any warning on its trajectory's energy.", "known_errors": ["Against 15 barriers of small molecules on Ru, Rh, Ir and NiAl, derived from measurements (three are those of functionals that match molecular beams, one of them RPBE), the mean absolute error was 0.41 eV (46% of the mean size) in rev-vdW-DF2, 0.50 (55%) in r²SCAN+rVV10, 0.35 (39%) in optB88-vdW and 0.16 (18%) in RPBE. On average rev-vdW-DF2 put the 7 from the gas 0.56 eV (77%) too low, the 5 splittings on the surface 0.29 eV (31%) too low and the 3 recombinations 0.28 eV (22%) too high. In rev-vdW-DF2, 29 differences between them of over 0.2 eV (0.87 on average) were 58% off, and 86% had the right sign. So rev-vdW-DF2 missed our pass mark (0.2 eV and 25%, with differences under 50% off and 85% right in sign). RPBE met it. Trends between faces are barely tested. No measured case had a halogen, a precursor or a large ligand, or was on Mo or a silicide.", "In all 26 whole reactions that were checked against tabulated enthalpies (of metal halides, carbonyls and RuO₄), all four methods put the way from the gaseous precursor to the film too far uphill, by a mean 1.6 to 1.9 eV a molecule (47% to 57% of the mean size). Their spread doesn't show this error, and how it's shared among the steps is unknown.", "A random 162 steps were searched again on PET-MAD alone, about three times as hard and from another seed. In rev-vdW-DF2 its top was over 0.1 eV lower (about 14% of a typical barrier) in 24, and that much higher in 11. Only 10 of the lower ones were converged saddles that lead to the products, and those were at most 0.5 eV lower.", "As a test of the program alone, VASP made r²SCAN+rVV10 single points on the same structures for 1099 steps of smaller fragments without spin. Its barriers differed from our DFT code's by a mean 0.004 eV (0.6% of their mean size), and by at most 0.03."], "outcome": "The top is a saddle that was converged on DFT's forces, with a negative curvature along its mode. DFT relaxations from its two sides gave the structures before and after it. Those could stop at 0.05 eV/Å, so either may be a shelf and no true minimum.", "top_above_the_reactants_eV": {"rev-vdW-DF2": 0.51, "r²SCAN+rVV10": 0.54, "optB88-vdW": 0.62, "RPBE": 0.53, "range": "0.11 eV, 20% of their mean size (0.11 eV without RPBE)"}, "reaction_energy_eV": {"rev-vdW-DF2": -0.55, "r²SCAN+rVV10": -0.52, "optB88-vdW": -0.51, "RPBE": -0.9, "range": "0.39 eV, 63% of their mean size (0.04 eV without RPBE)", "signs": "agree"}, "rates": {"about": "By transition-state theory, at kT/h over the highest in free energy of the top and the two sides, with no tunnelling, diffusion or count of equivalent paths. Where two fragments meet, a constant is per site, and is to be multiplied by both coverages. The adsorbate's atoms vibrate harmonically on a rigid slab, with imaginary modes and those under 50 cm⁻¹ raised to that, which understates the entropy of what is loosely bound.", "°C": [200, 300, 400], "forward": {"rev-vdW-DF2_zero_point_change_to_the_top_eV": -0.05, "rev-vdW-DF2_prefactor_over_the_top_at_300_°C_per_s": "4.1e+12", "log10_rate_constant_per_s": {"rev-vdW-DF2": [7.7, 8.5, 9.2], "r²SCAN+rVV10": [7.4, 8.3, 9.0], "optB88-vdW": [6.6, 7.6, 8.4], "RPBE": [7.5, 8.4, 9.1], "range": [1.1, 0.9, 0.8], "range_without_RPBE": [1.1, 0.9, 0.8]}}, "backward": {"rev-vdW-DF2_zero_point_change_to_the_top_eV": -0.16, "rev-vdW-DF2_prefactor_over_the_top_at_300_°C_per_s": "1.1e+11", "log10_rate_constant_per_s": {"rev-vdW-DF2": [1.4, 3.1, 4.3], "r²SCAN+rVV10": [1.4, 3.0, 4.2], "optB88-vdW": [0.7, 2.5, 3.8], "RPBE": [-2.5, -0.1, 1.5], "range": [3.9, 3.2, 2.8], "range_without_RPBE": [0.7, 0.6, 0.5]}}}, "in_rev-vdW-DF2": {"apart": {"Rh(Me-amd)(CO)2*": "Rh to 4 Rh and 2 Si; N to 1 Si; C to 1 Rh", "H*": "H to 1 Si", "Rh(CO)2*": "Rh to 4 Rh and 2 Si", "HMe-amd*": "N to 1 Si"}, "along_the_path": {"before": {"eV_against_the_top_on_the_structures_mesh": -0.25, "parting_Rh1–N12_Å": 2.23, "forming_N12–H21_Å": 2.51, "bonded": "Rh to 4 Rh and 2 Si; N to 1 Si; C to 1 Rh; H to 2 Rh"}, "top": {"eV_against_the_top_on_the_structures_mesh": 0.0, "parting_Rh1–N12_Å": 2.33, "forming_N12–H21_Å": 1.64, "bonded": "Rh to 4 Rh and 2 Si; N to 1 Si; C to 1 Rh; H to 1 Rh"}, "after": {"eV_against_the_top_on_the_structures_mesh": -1.15, "parting_Rh1–N12_Å": 3.55, "forming_N12–H21_Å": 1.04, "bonded": "Rh to 4 Rh and 2 Si; N to 1 Si; C to 1 Rh"}}, "at_the_top": {"bonds_to_the_slab_Å": {"Rh1–Si(s)": [2.39, 2.75], "Rh1–Rh(s)": [2.79, 3.0, 3.02, 3.14], "N6–Si(s)": [1.83], "C19–Rh(s)": [2.06], "H21–Rh(s)": [1.64]}, "own_bonds_Å": {"C2–N6": 1.47, "N6–C7": 1.36, "C7–C8": 1.51, "Rh1–N12": 2.33, "C7–N12": 1.33, "N12–C13": 1.46, "Rh1–C17": 1.86, "C17–O18": 1.16, "Rh1–C19": 2.01, "C19–O20": 1.18}, "bader_charge_e": -0.79, "bader_charges_e": {"Rh1": 0.19, "C2": 0.31, "N6": -1.39, "C7": 1.02, "C8": 0.02, "N12": -1.07, "C13": 0.33, "C17": 0.94, "O18": -1.11, "C19": 0.81, "O20": -1.13}, "work_function_eV": {"clean": 4.84, "with_it": 4.18}, "d_band_centre_of_the_bonded_atoms_when_clean_eV": -2.06, "largest_move_of_a_slab_atom_Å": 0.24, "wavenumbers_cm-1": "146i 46 52 66 70 79 85 97 122 132 143 178 202 210 222 231 255 304 348 362 392 411 412 455 469 476 511 531 541 621 686 816 953 1000 1025 1083 1091 1110 1121 1156 1302 1345 1359 1385 1413 1420 1428 1437 1444 1453 1461 1539 1773 1976 2914 2922 2953 2979 2991 2992 2995 3019 3079", "structure_Å": "Rh1 0.00 0.00 1.27; C2 -3.87 2.96 2.62; H3 -3.28 3.49 3.39; H4 -4.84 2.65 3.05; H5 -4.07 3.67 1.81; N6 -3.12 1.82 2.07; C7 -2.78 0.79 2.89; C8 -3.38 0.78 4.27; H9 -2.90 0.03 4.91; H10 -4.46 0.57 4.23; H11 -3.26 1.76 4.75; N12 -1.98 -0.18 2.49; C13 -1.95 -1.45 3.22; H14 -1.24 -1.42 4.06; H15 -2.94 -1.74 3.59; H16 -1.60 -2.23 2.52; C17 1.06 -0.41 2.74; O18 1.75 -0.55 3.66; C19 0.03 2.00 1.43; O20 0.28 2.79 2.28; H21 -2.31 -0.53 0.91; Si(s) -0.12 -0.12 -1.47; Rh(s) -2.40 -0.40 -0.71; Rh(s) 1.92 1.04 -0.78; Rh(s) -0.70 2.04 -0.50; Rh(s) -0.36 -2.37 -0.57; Si(s) 1.69 -1.23 0.10; Si(s) -2.99 1.81 0.24"}}, "run_times": ["a search for a fragment's poses with the learned potential PET-MAD (116 atoms): 2,125 s on 16 vCPUs (Intel Xeon).", "a search for a step's saddles with the learned potential PET-MAD (117 atoms): 3,160 s on 16 vCPUs (Intel Xeon).", "rev-vdW-DF2 search for a saddle and its ends in our DFT code, with the learned potential PET-MAD choosing the steps (117 atoms): 2,092 s on 16 vCPUs (Intel Xeon).", "rev-vdW-DF2 relaxation of a slab in our DFT code (96 atoms): 34 s on 16 vCPUs (AMD EPYC).", "rev-vdW-DF2 single point on a slab in our DFT code, with a search for lower electronic states, 3 runs (96 to 117 atoms): 30 to 636 s each on 16 vCPUs (AMD EPYC, Intel Xeon).", "r²SCAN+rVV10 single point on a slab in our DFT code, with a search for lower electronic states, 2 runs (96 to 117 atoms): 138 to 500 s each on 16 vCPUs (AMD EPYC, Intel Xeon).", "optB88-vdW single point on a slab in our DFT code, with a search for lower electronic states, 2 runs (96 to 117 atoms): 26 to 55 s each on 16 vCPUs (AMD EPYC).", "RPBE single point on a slab in our DFT code, with a search for lower electronic states, 2 runs (96 to 117 atoms): 19 to 32 s each on 16 vCPUs (AMD EPYC).", "searches for saddles and their ends with a learned potential, and not DFT (117 atoms): 29 s on one shared H100.", "rev-vdW-DF2 force constants of an adsorbate by finite differences in our DFT code, 4 runs (117 atoms): 648 to 2,191 s each on 16 vCPUs (AMD EPYC, Intel Xeon)."]}